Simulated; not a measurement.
{"material": "amorphous Si₅₅B₂₉H₁₁C₅ at 2.268 g/cm³", "nominal_atomic_percent": {"B": 29.0, "C": 5.0, "H": 11.0, "Si": 55.0}, "how_its_cells_were_made": "Learned potentials (NEPs) cooled 6 melts of about 109 atoms (starting temperature 2400 to 2500 K) at 5.2 to 5.5 K/ps, at the stated density. Of several coolings of each, the amorphous one of lowest energy was annealed by the learned potential PET-MAD. The amorphous ones were 6 from NEP89. VASP, in r²SCAN+rVV10 without spin, then relaxed each glass's atoms at 0 K. Springs hindered gas molecules from forming while it was hot. The density is an input. So fast a quench leaves far more dangling bonds than a real film has, and the composition may really crystallise or unmix.", "cell": "Number 2 of 6. One cell's values scatter about the glass's.", "atoms_in_the_cell": {"B": 32, "C": 6, "H": 12, "Si": 61}, "structure": {"method": "A learned potential's quench, last relaxed in r²SCAN+rVV10 by our DFT code.", "cubic_cell_side_angstrom": 11.621, "positions_angstrom": {"B": [[11.61, 9.77, 10.79], [6.76, 10.47, 5.7], [10.86, 3.37, 0.39], [5.74, 9.33, 5.06], [6.94, 2.52, 1.79], [9.94, 2.91, 10.56], [8.6, 6.75, 4.96], [10.44, 1.66, 0.14], [5.25, 4.97, 0.26], [1.59, 1.98, 11.0], [0.3, 0.78, 11.11], [0.65, 1.49, 9.53], [11.3, 4.1, 10.41], [11.07, 2.79, 9.2], [7.87, 4.99, 8.54], [0.93, 3.49, 11.51], [8.56, 8.02, 6.13], [8.21, 6.73, 9.05], [1.09, 3.17, 9.78], [9.56, 6.04, 8.18], [7.35, 4.29, 6.88], [10.58, 1.3, 10.06], [9.15, 7.7, 7.8], [9.37, 1.61, 6.54], [5.96, 4.98, 7.75], [11.22, 9.98, 3.03], [5.68, 6.62, 7.27], [9.06, 4.78, 7.12], [6.01, 5.38, 6.05], [9.61, 6.56, 6.45], [0.43, 2.03, 0.75], [6.54, 6.2, 8.83]], "C": [[0.79, 1.31, 2.1], [3.95, 4.73, 1.1], [4.33, 0.63, 2.91], [4.48, 1.1, 4.2], [0.7, 1.75, 3.35], [0.77, 10.9, 11.54]], "H": [[10.34, 10.15, 10.27], [0.5, 9.65, 9.53], [4.57, 7.09, 7.33], [7.84, 1.77, 1.46], [6.78, 5.51, 3.47], [9.83, 8.57, 8.27], [1.86, 3.72, 9.07], [10.39, 4.01, 1.28], [1.67, 3.99, 0.73], [9.68, 1.08, 0.86], [3.82, 3.69, 1.43], [1.14, 0.85, 8.64]], "Si": [[6.31, 6.73, 2.53], [11.33, 6.76, 5.36], [8.09, 3.58, 10.07], [9.62, 11.13, 3.73], [2.76, 4.29, 6.4], [7.07, 8.07, 7.9], [3.13, 10.8, 2.83], [2.53, 7.47, 2.59], [9.85, 11.36, 7.15], [1.79, 6.4, 6.33], [6.97, 3.99, 0.49], [5.66, 2.38, 4.82], [4.54, 4.51, 4.89], [7.6, 2.86, 3.65], [3.98, 0.54, 7.69], [0.16, 9.01, 4.71], [5.24, 1.39, 1.47], [3.82, 9.78, 4.87], [4.13, 4.27, 8.37], [3.19, 6.04, 9.72], [6.47, 8.3, 11.1], [8.17, 10.3, 2.13], [4.18, 5.75, 2.72], [3.56, 10.21, 8.91], [3.53, 1.35, 11.34], [4.45, 2.14, 9.31], [1.51, 9.33, 8.17], [2.29, 8.14, 4.82], [0.32, 10.59, 6.44], [11.12, 5.97, 9.53], [1.43, 7.01, 8.56], [7.72, 4.95, 4.9], [0.76, 3.08, 6.1], [11.4, 3.25, 4.0], [2.67, 10.73, 11.12], [7.56, 2.26, 6.98], [5.91, 9.61, 9.23], [9.33, 6.75, 3.0], [6.55, 7.52, 5.56], [9.54, 11.36, 9.43], [9.98, 8.81, 1.97], [8.05, 5.96, 1.18], [3.28, 0.35, 5.48], [8.6, 7.3, 10.96], [6.03, 0.51, 6.55], [8.69, 10.02, 5.7], [1.09, 0.96, 5.12], [0.74, 6.57, 1.41], [10.97, 7.87, 11.41], [5.52, 9.32, 1.25], [6.59, 8.94, 3.27], [9.52, 1.81, 4.51], [6.61, 11.28, 0.66], [5.37, 6.38, 10.46], [6.76, 1.86, 9.2], [11.29, 5.52, 3.29], [0.87, 11.06, 1.89], [3.31, 9.17, 1.13], [7.26, 11.36, 10.02], [10.39, 3.18, 7.34], [2.4, 5.36, 0.2]]}}, "density": {"method": "It's an input.", "g_per_cm3": 2.27}, "pressure": {"method": "The static pressure at that density, in r²SCAN+rVV10 by our DFT code.", "known_error": "It was within 1.5 GPa of VASP's in 19 films. It depends on the quench, and isn't a prediction of a deposited film's stress.", "gpa": -0.2}, "thermal_conductivity": {"method": "Calculated by the harmonic theory of Allen and Feldman, in r²SCAN+rVV10 without spin, by our plane-wave PAW DFT code. That relaxed the cell's atoms again at its volume, to 0.003 eV/Å, and found its force constants by perturbation theory, at 500 eV and the k-point (¼, ¼, ¼). They were interpolated to 4×4×4 wavevectors. The long-ranged forces of the Born charges are left out in this cell, where the filled and empty levels at that k-point, which may be a defect's, lie within 0.5 eV, and the levels there are smeared by 0.05 eV. A mode's diffusivity sums its couplings to the others by the heat flux, and we gave that sum's delta function a Gaussian's standard deviation of 1.3 meV, which is four spacings of the lower half of the modes. The modes have Bose–Einstein statistics, and the structure is frozen at every temperature. Anharmonicity, the long free paths of sound waves, any electrons' heat and a film's interfaces are left out.", "known_error": "It failed its check, and can read far too low. For 17 films of silicon nitride, silicon and carbon at room temperature, it gave a median 0.7 of the measured value, and 0.4 to 1.0 for eight in ten. It told them apart no better than one constant does. Hydrogenated silicon came out at a third of the measured value, and a bulk diamond-like carbon at under a tenth. Three carbon films read 0.8 to 1.5 at room temperature, and 0.4 to 0.9 at 100 K.", "cautions": ["Some of these results are doubtful; see the notes after them."], "at_300_k_w_per_m_k": 0.72, "along_x_y_and_z_at_300_k_w_per_m_k": [0.709, 0.719, 0.733], "by_temperature_w_per_m_k": {"100 K": 0.405, "150 K": 0.55, "200 K": 0.635, "250 K": 0.687, "300 K": 0.72, "400 K": 0.757, "500 K": 0.777, "600 K": 0.788}, "notes_on_the_results": {"cautions": ["In this cell, halving or doubling the Gaussian changes the value at 100 K by 17%."]}}, "run_times": ["r²SCAN+rVV10 relaxation, perturbation theory and Allen–Feldman sums in our DFT code (111 atoms): 649 s on 16 vCPUs (AMD EPYC)."]}